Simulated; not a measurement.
{"property": "adsorption energy", "adsorbate": "CF2", "adsorbate_name": "difluorocarbene", "adsorbate_formula": "CF2", "surface": "bare Pd(111)", "series": ["Adsorption of CF2 on the close-packed faces of bare metals, changing the metal"], "definition": "The energy of the slab with one adsorbate, less those of the relaxed clean slab and the free adsorbate, so that a negative one means binding. It has no zero-point, thermal or spin–orbit term.", "method": "Plane-wave PAW DFT, with a dipole correction and Gaussian smearing of 0.2 eV, extrapolated to none. r²SCAN+rVV10 relaxed the slabs at a cutoff of 570 eV with a shifted 2×2 mesh, and their energies are single points with a shifted 3×3 mesh. rev-vdW-DF2 and vdW-DF2 each relaxed the lowest structure and its references again, with no search of its own (so a looser form may be lower in it) and with the slab scaled to its own lattice, at 510 eV (570 for vdW-DF2). The free adsorbate is in a box, at Γ with 0.01 eV of smearing. The DFT code's cutoffs are the middle of a smooth edge, and its single points have its search for lower electronic states. The slab's runs have no spin, though r²SCAN+rVV10 would lower the clean one's free energy at this smearing by 0.43 eV by making it magnetic, which is probably an artefact.", "slab": "The slab was cut from the bulk crystal, with 4 atomic layers. The lowest 2 are held at the bulk's places. Its cell has 64 Pd, and one adsorbate on one side, which is 0.95 per nm².", "search": "The learned potential PET-MAD with D3 and another learned potential proposed poses from 208 starts and 24 further moves. DFT took a few steps in 8 trials, and went on to relax 2. The search was for the whole molecule, and didn't look for its reactions, whose products may lie much lower. Starts were put in contact, so a barrier may lie between the gas and a structure here.", "known_errors": "Against 21 measured energies of atoms, CH₃, CO and NO on late transition metals, most at a higher coverage than ours, r²SCAN+rVV10 failed our check. It missed them by 0.55 eV on average (23% of their mean), always binding too strongly, and changes between like cases by 0.14 eV (38%). The other methods' errors in the energies were 20% in rev-vdW-DF2, 8% in vdW-DF2 and 8% in RPBE. For CO and NO alone r²SCAN+rVV10's error was 51%, and it put CO on another site on 4 of 5 metals where it is measured on top. None of those adsorbates had F. Against the RPA on its own structures, on Cu, Ru, Mo and TiN, r²SCAN+rVV10 bound molecules more strongly by 0.42 eV on average (44%, in 38 cases), and atoms and radicals by 0.45 eV (12%, in 17). rev-vdW-DF2 did so by 21% and 13%. In 70 random cases, two searches that were at least as thorough as this one differed by over 0.05 eV in five (by up to 1.2 eV, or about 50%), and in a sixth only one of them found a minimum with the molecule whole. So a lower structure is missed in a few per cent or more. In 25 cases, 1.3 to 2 times the area moved the energy by 0.02 eV on average (1%), and 0.19 at most. On ten metallic faces two more held layers moved CO's and O's energies by 0.06 eV on average (2%), and by 0.13 at most.", "adsorption_energy_eV": {"r²SCAN+rVV10": -2.88, "rev-vdW-DF2": -2.56, "vdW-DF2": -2.0}, "agreement": "The 3 functionals agree on the sign. They span 0.88 eV, or 31% of r²SCAN+rVV10's value.", "in_r²SCAN+rVV10": {"geometry": {"about": "A bond here is a distance within 0.4 Å of the sum of two covalent radii, or 0.3 Å with H.", "binding": "Its C is bonded to 2 Pd of the surface.", "bonds_to_the_surface": {"adsorbate C (which had bonds to 2 F) to surface Pd": {"ang": [2.0, 2.0], "bond_index_ICOBI": [0.65, 0.64]}}, "height_of_its_lowest_C_over_the_outermost_Pd_ang": 1.6, "its_most_changed_bonds_free_and_adsorbed_ang": {"C–F": [[1.305, 1.345], [1.305, 1.343]]}, "angles_free_and_adsorbed_deg": {"at its bonded C": [[104.5], [104.4]]}, "largest_move_in_the_slab_but_for_H_ang": {"Pd": 0.15}, "shortest_distance_to_its_periodic_images_ang": 9.23}, "parts_of_the_energy_eV": {"straining_the_slab": 0.11, "straining_the_adsorbate": 0.06, "joining_the_two_in_those_shapes": -3.05}, "rVV10's_term_within_the_whole_eV": -0.23, "bader_charges_e": {"net_on_the_adsorbate's_atoms": -0.18, "at_its_closest_bonds_before_and_after": {"adsorbate C (which had bonds to 2 F)": [1.37, 1.14], "surface Pd": [-0.03, 0.09]}}, "dipole_of_the_free_adsorbate_debye": 0.68, "work_function_clean_and_covered_eV": [5.33, 5.39], "d_band_centre_of_the_clean_site_from_the_fermi_level_eV": {"Pd": -1.82}, "vibrations": {"about": "Harmonic and unscaled. The slab is fixed. Modes against the surface are rough, and those under 100 cm⁻¹ aren't listed.", "free_per_cm": [1214, 1086, 669], "adsorbed_per_cm": [1059, 1010, 625, 520, 266, 248, 153, 140], "change_of_zero_point_energy_on_adsorption_eV": 0.07}, "structure": {"about": "In Å, from the slab's nearest atom, with z along the outward normal.", "cell_ang": [[11.004, 0.0, 0.0], [-5.502, 9.529, 0.0], [0.0, 0.0, 24.0]], "adsorbate": ["C 1.36 -0.04 1.47", "F 1.36 1.01 2.30", "F 1.36 -1.11 2.27"], "nearest_atoms_of_the_slab": ["Pd 0.00 0.00 0.00", "Pd 2.72 0.00 0.00", "Pd 1.36 -2.45 -0.19", "Pd 1.36 2.43 -0.18", "Pd -1.39 -2.40 -0.15", "Pd 4.12 -2.40 -0.14", "Pd -1.40 2.38 -0.14", "Pd 1.36 0.78 -2.38", "Pd 4.12 2.38 -0.15", "Pd -0.02 -1.59 -2.39"]}}, "as_the_other_functionals_relaxed_it": {"rev-vdW-DF2": {"lattice_longer_by_percent": 0.6, "bond_from_its_C_to_Pd_ang": 2.02}, "vdW-DF2": {"lattice_longer_by_percent": 5.1, "bond_from_its_C_to_Pd_ang": 2.06}}, "orbital_levels_from_the_vacuum_eV": {"about": "An empty level within 1.2 eV of the vacuum is left out.", "r²SCAN+rVV10": {"free_adsorbate": {"highest_filled": -7.59, "lowest_empty": -3.33}}}, "runs_below": "They are those on the slab with its adsorbate, and any that ran out of memory. The references' had like inputs, and are left out with their warnings. The first steps were stopped after six on purpose, which the DFT code can call a failure.", "run_times": ["relaxations with a learned potential, and not DFT (67 atoms): 15 s on one shared H100.", "search for poses with the learned potential PET-MAD-S 1.6.0 and D3 (67 atoms): 314 s on 16 vCPUs (AMD EPYC).", "r²SCAN+rVV10 first steps from several poses in the DFT code, 2 runs (67 atoms): 543 to 767 s each on 8 vCPUs (AMD EPYC).", "r²SCAN+rVV10 relaxation (67 atoms): 98 s on 8 vCPUs (AMD EPYC).", "r²SCAN+rVV10 forces at displaced structures, for vibrations, in the DFT code (67 atoms): 803 s on 8 vCPUs (AMD EPYC).", "r²SCAN+rVV10 single point (67 atoms): 482 s on 8 vCPUs (AMD EPYC).", "rev-vdW-DF2 relaxation (67 atoms): 105 s on 8 vCPUs (Intel Xeon).", "rev-vdW-DF2 single point (67 atoms): 180 s on 8 vCPUs (Intel Xeon).", "vdW-DF2 relaxation (67 atoms): 84 s on 8 vCPUs (AMD EPYC).", "vdW-DF2 single point (67 atoms): 95 s on 8 vCPUs (Intel Xeon)."]}